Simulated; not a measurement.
{"series": "One C atom in each repeat of the asymmetric 33.6° boundary (-2 -13 5)/(-3 -3 2) (Σ33) of Mo (bcc)", "what_changes": "its site, of which the three lowest are chosen and the rest sampled", "about": "These values are gathered from the members' own records, and the series may have further members that aren't given here. A pair of members is compared in the methods that have both. The methods disagree on it if two put it in opposite orders, each by more than any stated margin, and it's otherwise too close to tell if one is within that margin. Signs are counted likewise. A percentage is null where the mean size is within the margin. Agreement between methods doesn't show that they're right.", "quantities": [{"quantity": "the added specific resistance at 300 K, in fΩ m²", "methods_and_checks": ["Plane-wave DFT, of one flat boundary in a small repeat, which r²SCAN relaxed from learned potentials' proposals. Clean, it has about 0.84 fΩ m² in r²SCAN. A resistance is from the Landauer transmission, and leaves out the perfect crystals' ballistic one. We found no usable measurement of what a known amount of an impurity adds to a boundary's resistance. On elemental metals' clean boundaries this method missed its lab check, as in earlier studies, since real polycrystals resisted up to several times as much. These energies haven't been compared with measurements."], "members": [{"member": "number 1 of a learned potential's 76 sites", "r²SCAN": 0.042, "PBEsol": 0.032, "LAK": 0.049}, {"member": "number 2 of a learned potential's 76 sites", "r²SCAN": 0.03, "PBEsol": 0.028, "LAK": 0.028}, {"member": "number 3 of a learned potential's 76 sites", "r²SCAN": 0.047, "PBEsol": 0.045, "LAK": 0.047}, {"member": "number 8 of a learned potential's 76 sites", "r²SCAN": 0.0, "PBEsol": 0.001, "LAK": -0.003}, {"member": "number 16 of a learned potential's 76 sites", "r²SCAN": 0.063, "PBEsol": 0.056, "LAK": 0.07}, {"member": "number 24 of a learned potential's 76 sites", "r²SCAN": 0.071, "PBEsol": 0.062, "LAK": 0.079}, {"member": "number 32 of a learned potential's 76 sites", "r²SCAN": 0.037, "PBEsol": 0.034, "LAK": 0.036}, {"member": "number 40 of a learned potential's 76 sites", "r²SCAN": 0.07, "PBEsol": 0.066, "LAK": 0.069}, {"member": "number 48 of a learned potential's 76 sites", "r²SCAN": 0.078, "PBEsol": 0.071, "LAK": 0.083}, {"member": "number 56 of a learned potential's 76 sites", "r²SCAN": 0.037, "PBEsol": 0.031, "LAK": 0.041}, {"member": "number 64 of a learned potential's 76 sites", "r²SCAN": 0.081, "PBEsol": 0.072, "LAK": 0.086}, {"member": "number 72 of a learned potential's 76 sites", "r²SCAN": 0.03, "PBEsol": 0.023, "LAK": 0.036}], "agreement": {"margin": 0.01, "all methods": {"on_each_member's_sign": {"agree": 11, "disagree": 0, "too_close_to_tell": 1}, "on_each_pair's_order": {"agree": 45, "disagree": 0, "too_close_to_tell": 21}}, "PBEsol against r²SCAN": {"on_each_member's_sign": {"agree": 11, "disagree": 0, "too_close_to_tell": 1}, "on_each_pair's_order": {"agree": 45, "disagree": 0, "too_close_to_tell": 21}, "mean_difference": -0.00542, "mean_absolute_difference_as_percent_of_the_mean_size": 11.4, "mean_absolute_difference_in_changes_between_members_as_percent_of_their_mean_size": 14.2}, "LAK against r²SCAN": {"on_each_member's_sign": {"agree": 11, "disagree": 0, "too_close_to_tell": 1}, "on_each_pair's_order": {"agree": 48, "disagree": 0, "too_close_to_tell": 18}, "mean_difference": 0.00292, "mean_absolute_difference_as_percent_of_the_mean_size": 8.4, "mean_absolute_difference_in_changes_between_members_as_percent_of_their_mean_size": 16.6}}}, {"quantity": "the segregation energy from the bulk, in eV for each guest, which favours the boundary if negative", "methods_and_checks": ["Plane-wave DFT, of one flat boundary in a small repeat, which r²SCAN relaxed from learned potentials' proposals. Clean, it has about 0.84 fΩ m² in r²SCAN. A resistance is from the Landauer transmission, and leaves out the perfect crystals' ballistic one. We found no usable measurement of what a known amount of an impurity adds to a boundary's resistance. On elemental metals' clean boundaries this method missed its lab check, as in earlier studies, since real polycrystals resisted up to several times as much. These energies haven't been compared with measurements."], "members": [{"member": "number 1 of a learned potential's 76 sites", "r²SCAN": -2.24, "PBEsol": -2.26, "RPBE": -2.02}, {"member": "number 2 of a learned potential's 76 sites", "r²SCAN": -2.16, "PBEsol": -2.1, "RPBE": -1.96}, {"member": "number 3 of a learned potential's 76 sites", "r²SCAN": -2.19, "PBEsol": -2.21, "RPBE": -2.03}, {"member": "number 8 of a learned potential's 76 sites", "r²SCAN": -1.76, "PBEsol": -1.81, "RPBE": -1.58}, {"member": "number 16 of a learned potential's 76 sites", "r²SCAN": -1.75, "PBEsol": -1.82, "RPBE": -1.64}, {"member": "number 24 of a learned potential's 76 sites", "r²SCAN": -1.45, "PBEsol": -1.53, "RPBE": -1.38}, {"member": "number 32 of a learned potential's 76 sites", "r²SCAN": -1.13, "PBEsol": -1.18, "RPBE": -1.05}, {"member": "number 40 of a learned potential's 76 sites", "r²SCAN": -1.02, "PBEsol": -1.05, "RPBE": -0.95}, {"member": "number 48 of a learned potential's 76 sites", "r²SCAN": -0.64, "PBEsol": -0.65, "RPBE": -0.59}, {"member": "number 56 of a learned potential's 76 sites", "r²SCAN": -0.39, "PBEsol": -0.29, "RPBE": -0.28}, {"member": "number 64 of a learned potential's 76 sites", "r²SCAN": -0.2, "PBEsol": -0.23, "RPBE": -0.21}, {"member": "number 72 of a learned potential's 76 sites", "r²SCAN": 0.01, "PBEsol": 0.04, "RPBE": 0.02}], "agreement": {"margin": 0.1, "all methods": {"on_each_member's_sign": {"agree": 11, "disagree": 0, "too_close_to_tell": 1}, "on_each_pair's_order": {"agree": 60, "disagree": 0, "too_close_to_tell": 6}}, "PBEsol against r²SCAN": {"on_each_member's_sign": {"agree": 11, "disagree": 0, "too_close_to_tell": 1}, "on_each_pair's_order": {"agree": 61, "disagree": 0, "too_close_to_tell": 5}, "mean_difference": -0.0142, "mean_absolute_difference_as_percent_of_the_mean_size": 3.7, "mean_absolute_difference_in_changes_between_members_as_percent_of_their_mean_size": 6.3}, "RPBE against r²SCAN": {"on_each_member's_sign": {"agree": 11, "disagree": 0, "too_close_to_tell": 1}, "on_each_pair's_order": {"agree": 60, "disagree": 0, "too_close_to_tell": 6}, "mean_difference": 0.104, "mean_absolute_difference_as_percent_of_the_mean_size": 8.5, "mean_absolute_difference_in_changes_between_members_as_percent_of_their_mean_size": 9.1}}}]}